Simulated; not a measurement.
{"series": "Selective deposition: a molecule's loss from a layer of SiMe₃(NMe₂) [(dimethylamino)trimethylsilane] on hydroxylated monoclinic ZrO₂(-111), with 4.5 bridging OH per nm², by each co-reactant", "what_changes": "the co-reactant", "about": "These values are gathered from the members' own records, and the series may have further members that aren't given here. A pair of members is compared in the methods that have both. The methods disagree on it if two put it in opposite orders, each by more than any stated margin, and it's otherwise too close to tell if one is within that margin. Signs are counted likewise. A percentage is null where the mean size is within the margin. Agreement between methods doesn't show that they're right.", "quantities": [{"quantity": "the energy of the fastest reaction's top, from the reactants, in eV", "methods_and_checks": ["Each member is the first loss from one small, full layer, of a molecule from its better-held half (or of the nearest pairs, for a disulfide). A molecule's going back as it came is left out of the losses by heat. Which sorts were searched depends on what lies near those molecules, such as a proton of the face's, so a difference between members may be their packings' doing. A lower path, or another reaction altogether, may exist. Plane-wave PAW DFT on slabs in the DFT code. Learned potentials proposed the structures, r²SCAN+rVV10 converged them, and any other method is a single point on those. Energies have no zero-point terms. The fastest of the searched reactions is taken for each member, by transition-state theory at 250 °C and 10 Pa, so its sort can change along the series. No rate can exceed the gas's collisions with a site. A star marks what is bound to the surface, and an amorphous face is one small patch, whose sites may not be typical. A product can fall back until its by-product leaves, or until a further step uses it up, which is assumed to take a second. An H atom that splits off an arriving molecule on a metal is assumed not to return. This method's transition states missed our check against measurements: r²SCAN+rVV10 put 18 of 19, mostly of small molecules on silicon and metals, lower against the gas than experiments do, and was off by 0.38 eV on average (76% of their mean size, or 3.7 decades in a rate at 250 °C), and rev-vdW-DF2 by 0.30 eV (59%). A second check judged r²SCAN+rVV10's mean errors by pass marks that we fixed beforehand. Its measurements are mostly of small molecules, and its desorptions mostly of weakly bound ones, near 200 K. The 55 free-energy barriers to desorption from metals were 22% off, mostly too high, which passes, but is no better than guessing one value for all (rev-vdW-DF2 was 30% off, mostly too low, and misses). Without Au and Ag r²SCAN+rVV10's error is 32%, which would miss. The 31 on bare oxides and graphite were 18% off, which passes (rev-vdW-DF2 was 29% off, and misses). The 20 prefactors of desorption were 1.5 decades off, mostly too high, which only just passes, but is no better than guessing one value for all. The 16 free-energy barriers to a first reaction on metals were 26% off, mostly too low, which misses (rev-vdW-DF2 was 26% off, mostly too low, and misses). The 14 free-energy barriers to a layer's decomposition on metals were 51% off, mostly too high, which misses, and is no better than guessing one value for all (rev-vdW-DF2 was 50% off, and misses). The worst was four times too high, in a perfect layer that left its fragments no free site, and 3 more layers gave no value. The 10 chances that a precursor reacts at a collision were 4.2 decades off, too high in 8, which misses, and is no better than guessing one value for all (rev-vdW-DF2 was 4.0 decades off, too high in 8, and misses). About half of those references are our estimates from the dose that saturates a face, whereas the calculation is for its best site. The 12 chances that H₂ or CH₄ reacts at a collision with a metal were 1.6 decades off, too high in 12, which passes (rev-vdW-DF2 was 1.0 decades off, too high in 10, and passes). The 43 full layers' densities were 27% off, which misses. On metals the outcome was right for 42 of 43 molecules that react on heating, and 18 of 27 that leave whole, which misses. Another 5 of its slowest cases hadn't ended. No rate was checked for a precursor of Mo, Ru or Hf, on a native oxide, or for any precursor on a layer. These are calculated steps on ideal slabs, and no forecast of whether or where a film grows, even where the methods agree. A rule that we built on such steps called 22 of 50 published cases of selective deposition rightly (44%), where always saying “no selectivity” gets 25."], "members": [{"member": "H₂ [hydrogen]", "note": "C₃H₉OSi* + H₂ → C₃H₁₀OSi + H*. In r²SCAN+rVV10 its products lie 0.99 eV above that top, which can matter more to its rate.", "r²SCAN+rVV10": 1.1, "rev-vdW-DF2": 1.14, "optB88-vdW": 1.19, "HSE06-D3(BJ)": 1.09, "ωB97M-V": 1.21}, {"member": "H₂O [water]", "note": "C₃H₉OSi* + H₂O → C₃H₁₀OSi + OH*. A stretch of its way has no located saddle, and a higher one may lie there. In r²SCAN+rVV10 its products lie 0.71 eV above that top, which can matter more to its rate. ", "r²SCAN+rVV10": 0.01, "rev-vdW-DF2": 0.15, "optB88-vdW": 0.13, "HSE06-D3(BJ)": 0.19, "ωB97M-V": 0.12}], "agreement": {"margin": 0.03, "all methods": {"on_each_member's_sign": {"agree": 1, "disagree": 0, "too_close_to_tell": 1}, "on_each_pair's_order": {"agree": 1, "disagree": 0}}, "rev-vdW-DF2 against r²SCAN+rVV10": {"on_each_member's_sign": {"agree": 1, "disagree": 0, "too_close_to_tell": 1}, "on_each_pair's_order": {"agree": 1, "disagree": 0}, "mean_difference": 0.09, "mean_absolute_difference_as_percent_of_the_mean_size": 16.2, "mean_absolute_difference_in_changes_between_members_as_percent_of_their_mean_size": 9.2}, "optB88-vdW against r²SCAN+rVV10": {"on_each_member's_sign": {"agree": 1, "disagree": 0, "too_close_to_tell": 1}, "on_each_pair's_order": {"agree": 1, "disagree": 0}, "mean_difference": 0.105, "mean_absolute_difference_as_percent_of_the_mean_size": 18.9, "mean_absolute_difference_in_changes_between_members_as_percent_of_their_mean_size": 2.8}, "HSE06-D3(BJ) against r²SCAN+rVV10": {"on_each_member's_sign": {"agree": 1, "disagree": 0, "too_close_to_tell": 1}, "on_each_pair's_order": {"agree": 1, "disagree": 0}, "mean_difference": 0.085, "mean_absolute_difference_as_percent_of_the_mean_size": 17.1, "mean_absolute_difference_in_changes_between_members_as_percent_of_their_mean_size": 17.4}, "ωB97M-V against r²SCAN+rVV10": {"on_each_member's_sign": {"agree": 1, "disagree": 0, "too_close_to_tell": 1}, "on_each_pair's_order": {"agree": 1, "disagree": 0}, "mean_difference": 0.11, "mean_absolute_difference_as_percent_of_the_mean_size": 19.8, "mean_absolute_difference_in_changes_between_members_as_percent_of_their_mean_size": 0.0}}}, {"quantity": "the fastest reaction's barrier from the bound molecule, in eV", "methods_and_checks": ["Each member is the first loss from one small, full layer, of a molecule from its better-held half (or of the nearest pairs, for a disulfide). A molecule's going back as it came is left out of the losses by heat. Which sorts were searched depends on what lies near those molecules, such as a proton of the face's, so a difference between members may be their packings' doing. A lower path, or another reaction altogether, may exist. Plane-wave PAW DFT on slabs in the DFT code. Learned potentials proposed the structures, r²SCAN+rVV10 converged them, and any other method is a single point on those. Energies have no zero-point terms. The fastest of the searched reactions is taken for each member, by transition-state theory at 250 °C and 10 Pa, so its sort can change along the series. No rate can exceed the gas's collisions with a site. A star marks what is bound to the surface, and an amorphous face is one small patch, whose sites may not be typical. A product can fall back until its by-product leaves, or until a further step uses it up, which is assumed to take a second. An H atom that splits off an arriving molecule on a metal is assumed not to return. This method's transition states missed our check against measurements: r²SCAN+rVV10 put 18 of 19, mostly of small molecules on silicon and metals, lower against the gas than experiments do, and was off by 0.38 eV on average (76% of their mean size, or 3.7 decades in a rate at 250 °C), and rev-vdW-DF2 by 0.30 eV (59%). A second check judged r²SCAN+rVV10's mean errors by pass marks that we fixed beforehand. Its measurements are mostly of small molecules, and its desorptions mostly of weakly bound ones, near 200 K. The 55 free-energy barriers to desorption from metals were 22% off, mostly too high, which passes, but is no better than guessing one value for all (rev-vdW-DF2 was 30% off, mostly too low, and misses). Without Au and Ag r²SCAN+rVV10's error is 32%, which would miss. The 31 on bare oxides and graphite were 18% off, which passes (rev-vdW-DF2 was 29% off, and misses). The 20 prefactors of desorption were 1.5 decades off, mostly too high, which only just passes, but is no better than guessing one value for all. The 16 free-energy barriers to a first reaction on metals were 26% off, mostly too low, which misses (rev-vdW-DF2 was 26% off, mostly too low, and misses). The 14 free-energy barriers to a layer's decomposition on metals were 51% off, mostly too high, which misses, and is no better than guessing one value for all (rev-vdW-DF2 was 50% off, and misses). The worst was four times too high, in a perfect layer that left its fragments no free site, and 3 more layers gave no value. The 10 chances that a precursor reacts at a collision were 4.2 decades off, too high in 8, which misses, and is no better than guessing one value for all (rev-vdW-DF2 was 4.0 decades off, too high in 8, and misses). About half of those references are our estimates from the dose that saturates a face, whereas the calculation is for its best site. The 12 chances that H₂ or CH₄ reacts at a collision with a metal were 1.6 decades off, too high in 12, which passes (rev-vdW-DF2 was 1.0 decades off, too high in 10, and passes). The 43 full layers' densities were 27% off, which misses. On metals the outcome was right for 42 of 43 molecules that react on heating, and 18 of 27 that leave whole, which misses. Another 5 of its slowest cases hadn't ended. No rate was checked for a precursor of Mo, Ru or Hf, on a native oxide, or for any precursor on a layer. These are calculated steps on ideal slabs, and no forecast of whether or where a film grows, even where the methods agree. A rule that we built on such steps called 22 of 50 published cases of selective deposition rightly (44%), where always saying “no selectivity” gets 25."], "members": [{"member": "H₂ [hydrogen]", "note": "C₃H₉OSi* + H₂ → C₃H₁₀OSi + H*. In r²SCAN+rVV10 its products lie 0.99 eV above that top, which can matter more to its rate.", "r²SCAN+rVV10": 1.13, "rev-vdW-DF2": 1.18, "optB88-vdW": 1.25, "HSE06-D3(BJ)": 1.15, "ωB97M-V": 1.26}, {"member": "H₂O [water]", "note": "C₃H₉OSi* + H₂O → C₃H₁₀OSi + OH*. A stretch of its way has no located saddle, and a higher one may lie there. In r²SCAN+rVV10 its products lie 0.71 eV above that top, which can matter more to its rate. ", "r²SCAN+rVV10": 0.9, "rev-vdW-DF2": 0.84, "optB88-vdW": 0.89, "HSE06-D3(BJ)": 0.93, "ωB97M-V": 1.04}], "agreement": {"margin": 0.03, "all methods": {"on_each_member's_sign": {"agree": 2, "disagree": 0}, "on_each_pair's_order": {"agree": 1, "disagree": 0}}, "rev-vdW-DF2 against r²SCAN+rVV10": {"on_each_member's_sign": {"agree": 2, "disagree": 0}, "on_each_pair's_order": {"agree": 1, "disagree": 0}, "mean_difference": -0.005, "mean_absolute_difference_as_percent_of_the_mean_size": 5.4, "mean_absolute_difference_in_changes_between_members_as_percent_of_their_mean_size": 47.8}, "optB88-vdW against r²SCAN+rVV10": {"on_each_member's_sign": {"agree": 2, "disagree": 0}, "on_each_pair's_order": {"agree": 1, "disagree": 0}, "mean_difference": 0.055, "mean_absolute_difference_as_percent_of_the_mean_size": 6.4, "mean_absolute_difference_in_changes_between_members_as_percent_of_their_mean_size": 56.5}, "HSE06-D3(BJ) against r²SCAN+rVV10": {"on_each_member's_sign": {"agree": 2, "disagree": 0}, "on_each_pair's_order": {"agree": 1, "disagree": 0}, "mean_difference": 0.025, "mean_absolute_difference_as_percent_of_the_mean_size": 2.5, "mean_absolute_difference_in_changes_between_members_as_percent_of_their_mean_size": 4.3}, "ωB97M-V against r²SCAN+rVV10": {"on_each_member's_sign": {"agree": 2, "disagree": 0}, "on_each_pair's_order": {"agree": 1, "disagree": 0}, "mean_difference": 0.135, "mean_absolute_difference_as_percent_of_the_mean_size": 13.3, "mean_absolute_difference_in_changes_between_members_as_percent_of_their_mean_size": 4.3}}}, {"quantity": "the fastest reaction's effective free-energy barrier G at 250 °C and 10 Pa, in eV, such that its rate for a site is (kT/h) exp(−G/kT)", "methods_and_checks": ["Each member is the first loss from one small, full layer, of a molecule from its better-held half (or of the nearest pairs, for a disulfide). A molecule's going back as it came is left out of the losses by heat. Which sorts were searched depends on what lies near those molecules, such as a proton of the face's, so a difference between members may be their packings' doing. A lower path, or another reaction altogether, may exist. Plane-wave PAW DFT on slabs in the DFT code. Learned potentials proposed the structures, r²SCAN+rVV10 converged them, and any other method is a single point on those. Energies have no zero-point terms. The fastest of the searched reactions is taken for each member, by transition-state theory at 250 °C and 10 Pa, so its sort can change along the series. No rate can exceed the gas's collisions with a site. A star marks what is bound to the surface, and an amorphous face is one small patch, whose sites may not be typical. A product can fall back until its by-product leaves, or until a further step uses it up, which is assumed to take a second. An H atom that splits off an arriving molecule on a metal is assumed not to return. This method's transition states missed our check against measurements: r²SCAN+rVV10 put 18 of 19, mostly of small molecules on silicon and metals, lower against the gas than experiments do, and was off by 0.38 eV on average (76% of their mean size, or 3.7 decades in a rate at 250 °C), and rev-vdW-DF2 by 0.30 eV (59%). A second check judged r²SCAN+rVV10's mean errors by pass marks that we fixed beforehand. Its measurements are mostly of small molecules, and its desorptions mostly of weakly bound ones, near 200 K. The 55 free-energy barriers to desorption from metals were 22% off, mostly too high, which passes, but is no better than guessing one value for all (rev-vdW-DF2 was 30% off, mostly too low, and misses). Without Au and Ag r²SCAN+rVV10's error is 32%, which would miss. The 31 on bare oxides and graphite were 18% off, which passes (rev-vdW-DF2 was 29% off, and misses). The 20 prefactors of desorption were 1.5 decades off, mostly too high, which only just passes, but is no better than guessing one value for all. The 16 free-energy barriers to a first reaction on metals were 26% off, mostly too low, which misses (rev-vdW-DF2 was 26% off, mostly too low, and misses). The 14 free-energy barriers to a layer's decomposition on metals were 51% off, mostly too high, which misses, and is no better than guessing one value for all (rev-vdW-DF2 was 50% off, and misses). The worst was four times too high, in a perfect layer that left its fragments no free site, and 3 more layers gave no value. The 10 chances that a precursor reacts at a collision were 4.2 decades off, too high in 8, which misses, and is no better than guessing one value for all (rev-vdW-DF2 was 4.0 decades off, too high in 8, and misses). About half of those references are our estimates from the dose that saturates a face, whereas the calculation is for its best site. The 12 chances that H₂ or CH₄ reacts at a collision with a metal were 1.6 decades off, too high in 12, which passes (rev-vdW-DF2 was 1.0 decades off, too high in 10, and passes). The 43 full layers' densities were 27% off, which misses. On metals the outcome was right for 42 of 43 molecules that react on heating, and 18 of 27 that leave whole, which misses. Another 5 of its slowest cases hadn't ended. No rate was checked for a precursor of Mo, Ru or Hf, on a native oxide, or for any precursor on a layer. These are calculated steps on ideal slabs, and no forecast of whether or where a film grows, even where the methods agree. A rule that we built on such steps called 22 of 50 published cases of selective deposition rightly (44%), where always saying “no selectivity” gets 25."], "members": [{"member": "H₂ [hydrogen]", "note": "C₃H₉OSi* + H₂ → C₃H₁₀OSi + H*. In r²SCAN+rVV10 its products lie 0.99 eV above that top, which can matter more to its rate. In r²SCAN+rVV10 that rate is 10^-11.8 s⁻¹.", "r²SCAN+rVV10": 2.58, "rev-vdW-DF2": 2.43, "optB88-vdW": 2.73, "HSE06-D3(BJ)": 2.66, "ωB97M-V": 2.61}, {"member": "H₂O [water]", "note": "C₃H₉OSi* + H₂O → C₃H₁₀OSi + OH*. A stretch of its way has no located saddle, and a higher one may lie there. In r²SCAN+rVV10 its products lie 0.71 eV above that top, which can matter more to its rate. In r²SCAN+rVV10 that rate is 10^-0.0 s⁻¹. ", "r²SCAN+rVV10": 1.36, "rev-vdW-DF2": 1.49, "optB88-vdW": 1.47, "HSE06-D3(BJ)": 1.55, "ωB97M-V": 1.48}], "agreement": {"margin": 0.05, "all methods": {"on_each_member's_sign": {"agree": 2, "disagree": 0}, "on_each_pair's_order": {"agree": 1, "disagree": 0}}, "rev-vdW-DF2 against r²SCAN+rVV10": {"on_each_member's_sign": {"agree": 2, "disagree": 0}, "on_each_pair's_order": {"agree": 1, "disagree": 0}, "mean_difference": -0.01, "mean_absolute_difference_as_percent_of_the_mean_size": 7.1, "mean_absolute_difference_in_changes_between_members_as_percent_of_their_mean_size": 23.0}, "optB88-vdW against r²SCAN+rVV10": {"on_each_member's_sign": {"agree": 2, "disagree": 0}, "on_each_pair's_order": {"agree": 1, "disagree": 0}, "mean_difference": 0.13, "mean_absolute_difference_as_percent_of_the_mean_size": 6.6, "mean_absolute_difference_in_changes_between_members_as_percent_of_their_mean_size": 3.3}, "HSE06-D3(BJ) against r²SCAN+rVV10": {"on_each_member's_sign": {"agree": 2, "disagree": 0}, "on_each_pair's_order": {"agree": 1, "disagree": 0}, "mean_difference": 0.135, "mean_absolute_difference_as_percent_of_the_mean_size": 6.9, "mean_absolute_difference_in_changes_between_members_as_percent_of_their_mean_size": 9.0}, "ωB97M-V against r²SCAN+rVV10": {"on_each_member's_sign": {"agree": 2, "disagree": 0}, "on_each_pair's_order": {"agree": 1, "disagree": 0}, "mean_difference": 0.075, "mean_absolute_difference_as_percent_of_the_mean_size": 3.8, "mean_absolute_difference_in_changes_between_members_as_percent_of_their_mean_size": 7.4}}}]}